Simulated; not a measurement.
{"formula": "Cu2CoBr5", "space_group": "Cm", "property": "plasma frequency and Fermi velocity", "method": {"name": "r²SCAN+U+rVV10 (U = 2.3 eV on Co)", "program": "The DFT code and BoltzTraP2 26.3.1", "known_error": "In our tests on 28 metals, its plasma frequencies missed the measured ones by 13% in the median and were mostly too high, most of all in the magnets Fe and FeSn, at 1.7 and 2.6 times the measured."}, "notes": ["BoltzTraP2 interpolated the bands from 686 irreducible k-points. The sums over the Fermi surface are at 300 K, without spin–orbit coupling. The plasma frequency is Drude's, unscreened. All electrons are taken to have one mean free path λ, which isn't calculated. Correlations that make electrons heavier are left out.", "These figures depend on the U, and this method can leave a real Mott insulator metallic.", "These are the figures of the magnetic order that is given, and can change much with that order.", "The remaining notes are on the crystal's structure and ground state.", "r²SCAN binds monovalent Cu in halides too weakly against divalent Cu and the metal, by 0.3 to 0.5 eV for each Cu atom in our tests against measurement. So it makes the real CuCl, CuBr and CuI unstable, and halides with less Cu too stable.", "r²SCAN+U+rVV10 can choose the wrong magnetic order, or give one to a crystal that really has none."], "caution": "The crystal's structure or ground state is in some doubt; see the notes after the results.", "values": {"plasma_frequency_eV": 0.55, "rms_fermi_velocity_1e5_m_per_s": 0.98, "resistivity_times_mean_free_path_1e-16_ohm_m2": 176, "lowest_plasma_frequency_eV": 0.36, "highest_plasma_frequency_eV": 0.68, "resistivity_times_mean_free_path_along_best_axis_1e-16_ohm_m2": 124, "resistivity_times_mean_free_path_along_worst_axis_1e-16_ohm_m2": 341, "spin_polarisation_of_current_percent": 100}, "structure": {"cell": {"a": 11.485, "b": 7.378, "c": 6.274, "beta": 120.05}, "sites": [["Cu", "4b", 0, 0.3086, 0], ["Co", "2a", -0.0727, 0, 0.4125], ["Br", "2a", -0.0549, 0, 0.8196], ["Br", "2a", 0.3485, 0, 0.6844], ["Br", "2a", 0.7012, 0, 0.06], ["Br", "4b", 0.0455, 0.2641, 0.4081]], "relaxed_in": "r²SCAN+U+rVV10 (U = 2.3 eV on Co)", "starting_structure": "a calculated one from the Alexandria database"}, "ground_state": {"method": "r²SCAN+U+rVV10", "program": "dft", "energy_above_hull_meV_per_atom": 105, "magnetic_order": "ferrimagnetic", "kind_of_order_is_decided_in_this_method": false}, "notes_on_the_results": {"notes": ["The plasma frequency is 0.68 eV along b, 0.55 at 5° from c and 0.36 at 5° from the normal to the bc plane, with a root mean square of 0.55.", "The resistivity times λ is 124 × 10⁻¹⁶ Ω m² along b, 165 at 5° from c and 341 at 5° from the normal to the bc plane, with a harmonic mean of 176.", "The mean plasma frequency is 0.55 eV for the majority spin and 0.00 eV for the minority spin, which add in squares. In these sums the two spins have 0.34 and 0.00 states per eV and atom. With one relaxation time, the current's spin polarisation is 100%, in favour of the majority spin.", "The remaining notes are on the crystal's structure and ground state.", "The crystal's relaxation moved far from the starting structure.", "The crystal's strongest bonds, judged by their lengths, formed layers before its relaxation, and now form a three-dimensional network.", "The magnetic order is undecided, since the lowest states are too close to rank with confidence.", "The crystal comes out as a metal with its U, which suits insulators: a U favours moments, and an order of charges or orbitals that would open a gap can be missed."]}, "run_times": {"this_property": ["r²SCAN+U+rVV10 single point with band energies, 5 runs (8 atoms, 392 k-points, spin-polarised): from 24 s to 1.7 min (both of those: bands at 320 k-points) on 16 vCPUs, summing to 5.7 min.", "BoltzTraP2, band interpolation and Boltzmann transport, 3 runs (8 atoms, 4 bands): from 3 s (112 irreducible k-points) to 5 s (686 irreducible k-points) on 4 vCPUs (Intel Xeon), summing to 12 s.", "Together these used 91 vCPU-minutes."]}}